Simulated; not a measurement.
{"fragment": "CH3CH2CH", "formula": "C3H6", "face": "C49-TiSi₂(021)", "about": "Part of a network of reactions for the thermal atomic layer deposition of TiSi2 on itself. The slab was cut from the crystal at rev-vdW-DF2's lattice (a = 3.537, b = 13.585, c = 3.572 Å), and is 8.6 Å thick, with its lowest 56% of atoms held and Si outermost. In rev-vdW-DF2 it had the lowest surface energy, by only 0.1%, of 34 endings of 9 low-index faces that aren't polar, each in its smallest cell, at chemical potentials midway between those of the film's equilibria with its two neighbouring solids. In rev-vdW-DF2's tests of this slab with Cl, CO and an adatom, a finer k-mesh than the energies' moved an energy of adsorption by up to 0.010 eV (0.7%), a wider cell (where the site was the same) by 0.01 eV (0.8%), and more held layers by 0.04 eV (3.3%), where the percentages are of those energies' mean size. By rev-vdW-DF2's static energies this ending would take up more Si even at the film's Si-poor limit, so a lone fragment here binds to a face that would probably be partly covered. The solid TiSi2 of a cycle's reactions is the usual form, against which this one's static energy is -0.015 eV an atom in rev-vdW-DF2. The film is taken to be this form of the crystal, though it may grow in another, or be amorphous.", "method": "Plane-wave PAW DFT. rev-vdW-DF2 made the structures and vibrations, from starts that learned potentials proposed, and r²SCAN+rVV10, optB88-vdW and RPBE are single points on those structures. optB88-vdW is close kin to rev-vdW-DF2, so their agreement shows little, and RPBE has no dispersion, so it binds large fragments too weakly. A star marks what is adsorbed. Each fragment is alone in its cell on a clean face, where a film that grows is crowded and rough. Energies are electronic, with no zero-point energy unless they say so. The slab is Ti30Si60, with its lowest 50 atoms held, in a cell of 1.36 nm² by 25 Å, with a dipole correction. Its k-mesh is 2×2 shifted for structures and 3×3 for energies, which are extrapolated from a Gaussian smearing of 0.2 eV. Each energy had a search for lower electronic states. rev-vdW-DF2's also tested for a magnet, and the other methods have spin only where it found one. Free molecules and solids were relaxed in rev-vdW-DF2 too, in cells and meshes of their own, and each method has one cutoff for them and the slab. Atoms count as bonded within 1.22 times the sum of their covalent radii plus 0.1 Å, and hollows of different stacking aren't told apart. Wavenumbers are with the slab held still, so by the reduced mass the stretch of a bond to one of its atoms is too low, by up to about half where that atom is much the lighter.", "search": "The learned potential PET-MAD relaxed 112 starts, which were made by docking it at random sites. It then tried 64 changes to the lowest. Another learned potential relaxed 144 more starts. DFT relaxed 5 of the proposed structures.", "known_errors": ["Against 9 binding energies of H, O and small molecules on Ru, Rh and Ir, derived from measurements, the mean absolute error was 0.33 eV (29% of the mean size) in rev-vdW-DF2, 0.49 (43%) in r²SCAN+rVV10, 0.33 (29%) in optB88-vdW and 0.29 (25%) in RPBE. In rev-vdW-DF2, all of them were too strong. RPBE's error is mostly that of NH₃ and two alkanes, which it binds too weakly or not at all. In rev-vdW-DF2, 7 differences between them of over 0.2 eV (0.61 on average) were 25% off, and 100% had the right sign. So rev-vdW-DF2 missed our pass mark (0.2 eV and 25%, with differences under 50% off and 85% right in sign). Trends between faces are barely tested. No measured case had a halogen, a precursor or a large ligand, or was on Mo or a compound.", "A random 75 early fragments were searched again, about three times as hard and from another seed. In rev-vdW-DF2 that found a state over 0.1 eV lower (3% of a mean formation energy) in 6 of them, by at most 0.8 eV. The larger ones among them had had about 50 to 65 starts on PET-MAD, where later ones have 112."], "first_starts_that_became_something_else_on_PET-MAD": {"CH3CHCH2*": 1}, "formation_energy_eV": {"reaction": "3 CH4(g) → CH3CH2CH* + 3 H2(g)", "rev-vdW-DF2": 1.81, "r²SCAN+rVV10": 2.02, "optB88-vdW": 1.77, "RPBE": 2.76, "range": "0.99 eV, 47% of their mean size (0.25 eV without RPBE)", "signs": "agree"}, "in_rev-vdW-DF2": {"bonded": "C to 1 Si and 1 Ti", "bonds_to_the_slab_Å": {"C1–Si(s)": [1.85], "C1–Ti(s)": [2.23]}, "own_bonds_Å": {"C1–H2": 1.11, "C1–C3": 1.52, "C3–H4": 1.11, "C3–H5": 1.1, "C3–C6": 1.53, "C6–H7": 1.1, "C6–H8": 1.1, "C6–H9": 1.1}, "bader_charge_e": -1.02, "bader_charges_e": {"C1": -1.07, "H2": 0.01, "C3": 0.07, "H4": -0.01, "H5": -0.02, "C6": 0.03, "H7": -0.02, "H8": -0.01, "H9": -0.01}, "work_function_eV": {"clean": 4.95, "with_it": 4.81}, "d_band_centre_of_the_bonded_atoms_when_clean_eV": 1.01, "largest_move_of_a_slab_atom_Å": 0.19, "wavenumbers_cm-1": "53 82 120 197 221 290 455 499 702 774 888 985 1030 1049 1186 1250 1286 1352 1417 1437 1443 2897 2915 2923 2940 2988 3000", "poses_and_their_eV_above_it_on_the_structures_mesh": [["C to 1 Si and 1 Ti", 0.0], ["C to 1 Si and 1 Ti", 0.03], ["C to 1 Si and 2 Ti; H to 1 Ti", 0.18], ["C to 1 Si and 2 Ti; H to 1 Ti", 0.25]], "structure_Å": "C1 0.00 0.00 0.91; H2 -0.74 0.75 1.25; C3 0.80 -0.55 2.08; H4 1.34 0.29 2.56; H5 1.57 -1.25 1.73; C6 -0.08 -1.25 3.12; H7 -0.58 -2.14 2.68; H8 -0.87 -0.58 3.49; H9 0.51 -1.59 3.98; Ti(s) 0.92 0.94 -0.90; Si(s) -0.84 -1.11 -0.32"}, "run_times": ["a search for a fragment's poses with the learned potential PET-MAD (99 atoms): 555 s on 16 vCPUs (Intel Xeon).", "relaxations with a learned potential, and not DFT (99 atoms): 19 s on one shared H100.", "rev-vdW-DF2 relaxation of a slab, 6 runs (90 to 99 atoms): 52 to 521 s each on 16 vCPUs (AMD EPYC, Intel Xeon).", "rev-vdW-DF2 single point on a slab, with a search for lower electronic states, 3 runs (90 to 99 atoms): 31 to 371 s each on 16 vCPUs (AMD EPYC, Intel Xeon).", "r²SCAN+rVV10 single point on a slab, with a search for lower electronic states, 2 runs (90 to 99 atoms): 119 to 325 s each on 16 vCPUs (AMD EPYC, Intel Xeon).", "optB88-vdW single point on a slab, with a search for lower electronic states, 2 runs (90 to 99 atoms): 33 to 69 s each on 16 vCPUs (AMD EPYC).", "RPBE single point on a slab, with a search for lower electronic states, 2 runs (90 to 99 atoms): 44 to 63 s each on 16 vCPUs (AMD EPYC).", "rev-vdW-DF2 force constants of an adsorbate by finite differences in the DFT code, 2 runs (99 atoms): 366 to 374 s each on 16 vCPUs (AMD EPYC)."]}